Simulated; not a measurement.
{"formula": "Ti8Mo2Fe", "space_group": "C2/m", "property": "magnetocrystalline anisotropy and orbital moments", "method": {"name": "r²SCAN with spin–orbit coupling, in the projected form, by second variation, summed by tetrahedra, without the spins' canting", "program": "dft", "known_error": "On 20 ferromagnetic metals in our tests, given their measured structures and orders, it had the measured easy direction for 16 and the anisotropy constant within a factor of two for 10, but another order can reverse its sign. r²SCAN has no unique form for spins that can tilt. On 60 random magnets with small cells, in the DFT code but with smearing, older PAW data and coarser k-meshes, the spin–orbit part in its multicollinear form, which we trust less, differed from the projected form's by a median of 21%, and had the other sign for 6."}, "notes": ["The anisotropy field is 2K/M, the magnetic hardness is √(K/μ₀M²), and the bound on the energy product is for a coercivity as large as that field.", "The anisotropy is for 0 K, and includes the dipolar energy. We haven't tested the orbital moments against measurements.", "The remaining notes are on the crystal's structure and ground state.", "r²SCAN puts the magnetic metals Cr, Fe and Co too low in energy beside many of their compounds, so one that has been made can seem unstable, most of all where that element is among its competing phases.", "r²SCAN can give a metal moments that are too large, or that the real one lacks, and can choose the wrong order."], "structure": {"cell": {"a": 14.24, "b": 4.425, "c": 5.93, "beta": 106.96}, "sites": [["Ti", "4i", 0.1054, 0, 0.4291], ["Ti", "4i", 0.1562, 0, 0.9206], ["Ti", "4i", 0.3254, 0, 0.7919], ["Ti", "4i", 0.4797, 0, 0.2423], ["Mo", "4i", 0.2961, 0, 0.3383], ["Fe", "2a", 0, 0, 0]], "relaxed_in": "r²SCAN", "starting_structure": "a calculated one from the Alexandria database"}, "values": {"anisotropy_constant_MJ_per_m3": 0.056, "anisotropy_energy_meV_per_magnetic_atom": 0.021, "easy_axis": "[−0.01 0 1]", "hard_axis": "b", "direction_is_clear_of_the_k_point_error": true, "anisotropy_field_T": 0.65, "magnetic_hardness_parameter": 1.24, "bound_on_the_energy_product_kJ_per_m3": 9, "spin_magnetisation_T": 0.21, "orbital_moments_μB": {"spins along [−0.01 0 1]": {"Ti1": -0.013, "Ti2": -0.006, "Ti3": -0.01, "Ti4": -0.012, "Mo": 0.002, "Fe": 0.025}, "spins along [403]": {"Ti1": -0.01, "Ti2": -0.006, "Ti3": -0.007, "Ti4": -0.015, "Mo": 0.002, "Fe": 0.03}}}, "ground_state": {"method": "r²SCAN", "program": "dft", "energy_above_hull_meV_per_atom": 109, "magnetic_order": "ferrimagnetic"}, "notes_on_the_results": {"notes": ["In the calculated order, spins are opposed in all of the Fe–Ti4 pairs at 2.70 Å and in none of the Ti4–Ti4 pairs at 2.94 Å. An element's sites are numbered as they come in the structure. The real crystal's pattern can be another.", "Spin–orbit coupling is added to the collinear state by second variation. In r²SCAN the spin moments within atomic spheres are Ti1 0.34, Ti2 0.30, Ti3 0.39, Ti4 0.80, Mo −0.25, Fe −1.30 μB. The magnetic atoms are taken to be those of Ti4 and Fe.", "The easiest direction is [−0.01 0 1]. Spins along [403] cost 0.0208 meV per magnetic atom more, and along b, the hardest, 0.0487. The barrier between the first two is K = 0.056 MJ/m³, to within about 0.018 from the k-points and how they are summed.", "In meV per magnetic atom, the energy along [403] less that along [−0.01 0 1] is made of +0.0089 from spin–orbit coupling in second variation with smearing, +0.0131 from removing the smearing and −0.0013 from the dipolar fields between the atoms (without a sample's shape). Half the change in each element's spin–orbit energy is Ti −0.0064, Mo +0.0124, Fe +0.0026. That splits what two elements cause together equally between them, and would add up to the first part if second order were exact. The shares leave out what removing the smearing adds, so they are at best a rough guide to which element causes the anisotropy.", "Orbital moments are means over a site's atoms, projected on orthogonalised (Löwdin) atomic orbitals, in second variation, and positive where parallel to the atom's spin.", "The dipolar part is summed over the spin density of the run without spin–orbit coupling. It leaves out each atom's field on itself, taking an atom to be all the points that lie nearest to it. With touching spheres as the atoms, it would be −0.0017 meV per magnetic atom, in place of −0.0013.", "In its projected form, r²SCAN sees the spin density only along the direction that is being tested, so a tilt of the spins away from that direction has no exchange field. Symmetry lets the spins cant when they lie along some of these directions. The projected form leaves out the energy of that canting, which can exceed the whole anisotropy, and reverse its sign.", "The finest k-mesh has 1,944 points. The directions' energies are summed on it by tetrahedra, which have no smearing but converge more slowly with the k-mesh. The density, the spin and orbital moments and the elements' shares have a Gaussian smearing of 0.1 eV. The PAW data and the cutoff, of 561 eV, are the defaults of the DFT code."]}, "run_times": {"this_property": ["r²SCAN single point (11 atoms, 243 k-points, spin-polarised): 28 s on 8 vCPUs (Intel Xeon).", "NumPy and SciPy, dipolar sum over the spin density: 4 s on 8 vCPUs (Intel Xeon).", "r²SCAN single point with force-theorem magnetic anisotropy, continued from the converged state (11 atoms, 243 k-points, 1,944-point k-mesh for the non-self-consistent bands, spin-polarised): 4.5 min on 8 vCPUs (Intel Xeon).", "Together these used 40 vCPU-minutes."]}}